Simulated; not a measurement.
{"step": "AlH3(N(CH3)3)* → AlH3* + N(CH3)3*", "covered_by": "(EtCp)*, 4 in the cell, or 2.5 a nm²", "abbreviations": {"EtCp": "ethylcyclopentadienyl, C7H9"}, "face": "RuAl(100)", "about": "Part of a network of reactions for the thermal atomic layer deposition of RuAl on itself. The slab was cut from the crystal at rev-vdW-DF2's lattice (a = 2.993 Å), and is 8.8 Å thick, with its lowest 57% of atoms held and Al outermost. In rev-vdW-DF2 it had the lowest surface energy of 8 endings of 5 low-index faces that aren't polar, each in its smallest cell, at chemical potentials midway between those of the film's equilibria with its two neighbouring solids. In rev-vdW-DF2's tests of this slab with Cl, CO and an adatom, a finer k-mesh than the energies' moved an energy of adsorption by up to 0.02 eV (0.9%), a wider cell (where the site was the same) by 0.02 eV (0.9%), and more held layers by 0.02 eV (1.2%), where the percentages are of those energies' mean size.", "method": "Plane-wave PAW DFT in our DFT code. rev-vdW-DF2 made the structures and vibrations, from starts that learned potentials proposed, and r²SCAN+rVV10, optB88-vdW and RPBE are single points on those structures. optB88-vdW is close kin to rev-vdW-DF2, so their agreement shows little. RPBE has no dispersion, so it binds large fragments too weakly, to the slab and to each other. A star marks what is adsorbed. Energies are electronic, with no zero-point energy unless they say so. PET-MAD ran with D3 dispersion. The slab is Al72Ru54, with its lowest 72 atoms held, in a cell of 1.61 nm² by 30 Å, with a dipole correction. Its k-mesh is 2×2 shifted for structures and 3×3 for energies, which are extrapolated from a Gaussian smearing of 0.2 eV. Each energy had a search for lower electronic states. rev-vdW-DF2's also tested for a magnet, and the other methods have spin only where it found one. In a bond or a structure the slab's atoms are marked (s) and the layer's (l), and z is from the slab's highest atom under the layer alone. Atoms count as bonded within 1.22 times the sum of their covalent radii plus 0.1 Å, and hollows of different stacking aren't told apart. Wavenumbers are with the slab held still, so by the reduced mass the stretch of a bond to one of its atoms is too low, by up to about half where that atom is much the lighter. The layer is held still too, so the stretch of a heavy atom's bond to one of its light atoms can be several times too low. The layer's copies are spectators, and whatever the equation names is added to them. Every structure has that same count, which stay whole on the slab but are arranged anew, and its energy is taken against the layer alone, as its own search arranged it, which needn't be the lowest way. What is added can squeeze the spectators into the rest of a small cell, which can cost more than on a wide face at this coverage. Only a metal atom that is added, bare or in a complex, may bond to spectators, and not if one of its ligands is their like. Any other bond to one counts as another species, and so as another step. Whether such a layer would form, or last at a process's temperature, isn't tested here. Each reactant and product is at its lowest found, in a cell of its own with the whole layer. But AlH3(N(CH3)3)* was sought by landing the free molecule, so a lower form may lie behind a barrier. A path may pass through such a form, and the values still count from the given one.", "the_layer_alone_in_rev-vdW-DF2": {"copies_by_their_bonds": {"C to 1 Al": 4}}, "search": "The learned potential PET-MAD began 36 scans and 80 guesses with the bonds half made, tried tops in 128 further arrangements of the spectators, and refined the lowest. DFT tried 1 of its lowest paths, and a lower one may exist. Moves between sites, of the spectators too, are taken to be faster than the step.", "known_errors": ["Against 15 barriers of small molecules on Ru, Rh, Ir and NiAl, derived from measurements (three are those of functionals that match molecular beams, one of them RPBE), the mean absolute error was 0.41 eV (46% of the mean size) in rev-vdW-DF2, 0.50 (55%) in r²SCAN+rVV10, 0.35 (39%) in optB88-vdW and 0.16 (18%) in RPBE. On average rev-vdW-DF2 put the 7 from the gas 0.56 eV (77%) too low, the 5 splittings on the surface 0.29 eV (31%) too low and the 3 recombinations 0.28 eV (22%) too high. In rev-vdW-DF2, 29 differences between them of over 0.2 eV (0.87 on average) were 58% off, and 86% had the right sign. So rev-vdW-DF2 missed our pass mark (0.2 eV and 25%, with differences under 50% off and 85% right in sign). RPBE met it. Trends between faces are barely tested. No measured case had a halogen, a precursor or a large ligand, or was on Mo or a silicide.", "In all 26 whole reactions that were checked against tabulated enthalpies (of metal halides, carbonyls and RuO₄), all four methods put the way from the gaseous precursor to the film too far uphill, by a mean 1.6 to 1.9 eV a molecule (47% to 57% of the mean size). Their spread doesn't show this error, and how it's shared among the steps is unknown.", "That check is of clean faces. Among spectators only two values were checked, water's binding among O on Ru and CO's barrier to burning among O on Rh (with 0.44 of a layer, against the measured 0.5), and the mean absolute error was 0.18 eV (20% of the mean size) in rev-vdW-DF2, 0.33 (37%) in r²SCAN+rVV10, 0.18 (21%) in optB88-vdW and 0.27 (30%) in RPBE. These are too few for a pass.", "A lower arrangement may exist. A fragment that is no step's reactant has seldom had such a start.", "Of 161 random states and tops on covered faces, a search twice as long from another seed found one lower by over 0.1 eV for 29 (18%), by 1.12 eV at most, and only a higher one for 25. It found one for 1 of the 2 that had none.", "In 14 random cases with no spin in the narrower cells, VASP's r²SCAN+rVV10 gave the saddles' heights over their two ends within 0.008 eV of this program's on average (1.0% of their mean size), and 0.04 eV at worst."], "outcome": "On the lowest proposed path DFT couldn't converge this step's saddle, so the barrier is only an estimate, which may be too high or too low. The top is no stationary point: DFT relaxed it with its reacting coordinates held where PET-MAD's path was highest, and with springs on any other bond within the adsorbate that was about to part. Its distances from the slab were held too, as a first relaxation slid away from that point or was otherwise unsound. ", "top_above_the_reactants_eV": {"clean": {"rev-vdW-DF2": 0.75, "r²SCAN+rVV10": 0.89, "optB88-vdW": 0.74, "RPBE": 0.61}}, "top_above_the_free_molecule_eV": {"clean": {"rev-vdW-DF2": -1.35, "r²SCAN+rVV10": -1.44, "optB88-vdW": -1.33, "RPBE": -0.67}}, "in_rev-vdW-DF2": {"apart": {"AlH3(N(CH3)3)*": "Al to 4 Al and 1 Ru; H to 1 Al (×3)"}, "at_the_top": {"bonds_to_the_slab_Å": {"Al1–Ru(s)": [2.54], "Al1–Al(s)": [2.59, 2.61, 2.63, 2.69], "H15–Al(s)": [1.9], "H16–Al(s)": [1.8], "H17–Al(s)": [1.89]}, "own_bonds_Å": {"C2–N6": 1.45, "N6–C7": 1.45, "N6–C11": 1.45, "Al1–H15": 1.74, "Al1–H16": 1.74, "Al1–H17": 1.74}, "bader_charge_e": -0.37, "bader_charges_e": {"Al1": 2.04, "C2": 0.34, "N6": -0.97, "C7": 0.34, "C11": 0.35}, "work_function_eV": {"the_layer_alone": 3.54, "with_it": 3.49}, "wavenumbers_cm-1": "42 58 69 93 111 116 251 264 270 288 290 294 353 412 421 650 713 776 826 829 910 1033 1037 1041 1079 1083 1162 1174 1267 1273 1324 1337 1354 1384 1390 1416 1426 1427 1435 1444 1456 1461 2789 2798 2812 2943 2958 2973 3012 3016 3025", "to_the_nearest_spectators_Å": ["H16–H(l) 1.98", "H9–H(l) 2.10", "H15–H(l) 2.56"]}}, "notes": ["Some of the clean face's values are from a cell of another width.", "In RPBE the reactant lies above the free molecule at this structure, so barriers and rates from that state mean little there."], "doubts": ["The barrier to getting through the layer from the gas has no estimate here, and may be what limits this step."], "run_times": ["a search for a fragment's layers with the learned potential PET-MAD (302 atoms): 15,722 s on 16 vCPUs (Intel Xeon).", "anneals by molecular dynamics, and relaxations with a learned potential, and not DFT (190 atoms): 72 s on one shared H100.", "relaxations with a learned potential, and not DFT (190 atoms): 4 s on one shared H100.", "rev-vdW-DF2 relaxation of a slab in our DFT code, 5 runs (190 atoms): 545 to 1,588 s each on 16 vCPUs (AMD EPYC, Intel Xeon).", "rev-vdW-DF2 single point on a slab in our DFT code, with a search for lower electronic states, 2 runs (190 atoms): 155 to 1,295 s each on 16 vCPUs (Intel Xeon).", "a search for a fragment's poses with the learned potential PET-MAD (143 atoms): 1,242 s on 16 vCPUs (AMD EPYC).", "a search for a step's saddles with the learned potential PET-MAD, 2 runs (143 to 207 atoms): 3,221 to 12,451 s each on 16 vCPUs (AMD EPYC).", "a search for a fragment's poses among spectators with the learned potential PET-MAD (207 atoms): 5,946 s on 16 vCPUs (Intel Xeon).", "rev-vdW-DF2 search for a saddle and its ends in our DFT code, with the learned potential PET-MAD choosing the steps (207 atoms): 4,732 s on 16 vCPUs (Intel Xeon).", "r²SCAN+rVV10 single point on a slab in our DFT code, with a search for lower electronic states (190 atoms): 278 s on 16 vCPUs (AMD EPYC).", "optB88-vdW single point on a slab in our DFT code, with a search for lower electronic states (190 atoms): 149 s on 16 vCPUs (AMD EPYC).", "RPBE single point on a slab in our DFT code, with a search for lower electronic states (190 atoms): 164 s on 16 vCPUs (AMD EPYC).", "rev-vdW-DF2 relaxation of a held top in our DFT code, with the learned potential PET-MAD choosing the steps (207 atoms): 302 s on 16 vCPUs (AMD EPYC).", "rev-vdW-DF2 single point on a slab in our DFT code, with a search for lower electronic states (207 atoms): 182 s on 32 vCPUs (AMD EPYC).", "r²SCAN+rVV10 single point on a slab in our DFT code, with a search for lower electronic states (207 atoms): 150 s on 32 vCPUs (AMD EPYC).", "optB88-vdW single point on a slab in our DFT code, with a search for lower electronic states (207 atoms): 95 s on 32 vCPUs (AMD EPYC).", "RPBE single point on a slab in our DFT code, with a search for lower electronic states (207 atoms): 59 s on 32 vCPUs (AMD EPYC).", "rev-vdW-DF2 force constants of an adsorbate by finite differences in our DFT code, 3 runs (207 atoms): 1,268 to 2,343 s each on 16 vCPUs (AMD EPYC, Intel Xeon)."]}